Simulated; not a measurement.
{"material": "CaAg on AlAs(001)", "family": "metallic compounds on III–V and II–VI semiconductors", "design": {"semiconductor": "AlAs", "face": "(001)", "contact": "CaAg"}, "name": "CaAg on AlAs(001)", "semiconductor": "AlAs", "semiconductor_face": "(001)", "contact": "CaAg", "contact_structure": "relaxed from COD 1509163", "contact_space_group": "Cmcm", "spin": "none, so any magnetic order is left out", "terminating_element": null, "segregated_element": null, "method": "Periodic cells of alternating semiconductor and contact, each with two interfaces and its own orientation of the contact, which takes the strain. The learned potential PET-MAD chose each cell's endings and arrangement. Our DFT code then relaxed all but the semiconductor's middle in r²SCAN (PAW, 480 eV). A barrier joins r²SCAN's Fermi level to the bulk's HSE06 band edges through the electrostatic potential in that middle, with spin–orbit coupling in the valence edge. It and the interface energy are means of the cell's two interfaces. The interface energy is against the bulk semiconductor and the strained contact, whose strain energy is the learned potential's, at the chemical potentials given, which are in the middle of any range that is left free, and against the pure element for any added atoms. That with no reservoir has each cell at the potentials that favour it least, of those that the two crystals allow. A relaxation has settled once its forces are under 0.12 eV/Å and the next step promises under 0.03 eV, or once they are under 0.35 eV/Å and two steps have gained under 0.03 eV.", "check_against_measurements": {"summary": "This method failed its comparison with measurements on such contacts. Against 47 published barriers of cleanly laid contacts on III–V crystals, nearly all pure metals and two on an antimony-covered face, it was 0.30 eV off (root mean square), and 0.19 eV too low on average. The difference between two contacts on one crystal was 0.22 eV off, which is worse than the 0.17 eV of predicting none, though the difference between two semiconductors under one metal did beat that. These compounds, the ordered alloys and interface energies are unchecked. So these values are this method's, and aren't known to be a real contact's.", "properties": {}}, "notes": ["arsenic's chemical potential is against its layers as r²SCAN relaxed them, which lie much further apart than in grey arsenic", "every interface is clean and at 0 K; the search lets the outer 3 to 4 Å of each crystal mix, which for a reactive metal can take up most or all of the contact, as that may be only 11 Å thick", "the search is short and can miss the lowest arrangement, and the barriers have no image lowering or band bending", "the k-mesh is shifted to leave out the zone's centre, so states at a band's very edge aren't sampled; a negative barrier means that the Fermi level lies in the band, and its size is rough", "VASP supplied the band edges' small steps from the k-mesh to the true extrema, and the spin–orbit shift"], "caution": "Some of these results are doubtful; see the notes after them.", "electron_barrier_eV": 0.56, "hole_barrier_eV": 1.43, "hse06_band_gap_eV": 1.99, "interface_energy_J_per_m2": -0.73, "interface_energy_with_no_reservoir_J_per_m2": -0.19, "values_are": "means over the cells", "cells_without_a_result": 0, "barrier_standard_error_eV": 0.13, "barrier_standard_error_is": "from the difference between a cell's two interfaces", "chemical_potentials_against_the_elements_eV": {"Al": -0.63, "As": -0.63, "Ca": -0.31, "Ag": -0.31}, "cells": [{"contact_face": "(010)", "contact_strains_percent": [5.0, -5.6], "area_angstrom2": 112.8, "formula": "Ag24Al54As64Ca34", "electron_barrier_eV": 0.66, "hole_barrier_eV": 1.33, "interface_energy_J_per_m2": -0.82, "rough_electron_barriers_at_the_semiconductors_upper_and_lower_faces_from_the_field_in_its_middle_eV": [1.05, 0.26], "k_mesh": [4, 2, 1], "largest_force_eV_per_angstrom": 0.119, "relaxation_settled": true, "thickest_mixed_layer_angstrom": 3.5, "contact_atoms": 58, "contact_atoms_over_3.6_angstrom_from_the_semiconductors": 24, "structure_from_the_learned_potential": {"lattice_angstrom": [[4.014, 8.028, 0.0], [-12.041, 4.014, 0.0], [-2.157, 0.622, 37.511]], "species": ["Ag", "Ag", "Ag", "As", "Ag", "Ag", "Ag", "Ca", "Ca", "Ca", "Ca", "As", "Ca", "Ca", "Ca", "Ca", "Ca", "Ca", "As", "As", "As", "As", "As", "As", "As", "Al", "Al", "Al", "Al", "Al", "Al", "Al", "As", "As", "As", "As", "As", "As", "As", "Al", "Al", "Al", "Al", "Al", "Al", "Al", "As", "As", "As", "As", "As", "As", "As", "Al", "Al", "Al", "Al", "Al", "Al", "Al", "As", "As", "As", "As", "As", "As", "As", "Al", "Al", "Al", "Al", "Al", "Al", "Al", "As", "As", "As", "As", "As", "As", "As", "Al", "Al", "Al", "Al", "Al", "Al", "Al", "As", "As", "As", "As", "As", "As", "As", "Al", "Al", "Al", "Al", "Al", "Al", "Al", "As", "As", "As", "As", "As", "As", "As", "Al", "Al", "Al", "Al", "Al", "Al", "Al", "As", "As", "As", "As", "As", "As", "As", "Al", "Al", "Ca", "Al", "Al", "Ca", "Al", "Ca", "Ca", "Ca", "As", "As", "As", "As", "Ca", "As", "As", "Ca", "Ca", "Ca", "Ca", "Ca", "Ca", "Ag", "Ag", "Ag", "Ag", "Ag", "Ag", "Ag", "Ag", "Ag", "Ag", "Ag", "Ag", "Ca", "Ca", "Ca", "Ca", "Ca", "Ca", "Ca", "Ca", "Ca", "Ca", "Ca", "Ca", "Ag", "Ag", "Ag", "Ag", "Ag", "Ag"], "cartesian_positions_angstrom": [[-7.045, 6.151, -14.967], [-3.535, 3.138, -15.65], [-2.878, 8.974, -15.161], [-9.799, 5.533, -15.081], [-1.154, 4.655, -15.747], [-10.514, 8.043, -15.942], [2.622, 6.643, -15.31], [-0.169, 7.317, -14.91], [-0.644, 1.844, -14.789], [-3.84, 6.044, -14.809], [-6.108, 3.903, -12.779], [-3.926, 1.802, -13.494], [-6.031, 8.071, -12.624], [2.132, 3.981, -12.906], [-10.044, 4.004, -12.609], [-2.032, 4.014, -12.448], [-2.026, 8.139, -12.133], [2.001, 7.986, -12.136], [-4.048, 5.998, -11.642], [-7.989, 6.009, -11.595], [-4.07, 10.078, -11.499], [0.008, 2.039, -11.603], [-0.006, 5.983, -11.549], [-8.017, 9.98, -11.532], [-4.02, 2.172, -11.066], [-6.053, 6.014, -10.026], [-9.972, 6.034, -10.035], [-2.013, 5.981, -9.956], [-6.072, 10.032, -9.938], [2.027, 5.886, -9.961], [-6.242, 2.115, -9.805], [-1.811, 2.035, -9.827], [-6.01, 8.003, -8.571], [-10.046, 4.039, -8.578], [-2.042, 8.022, -8.563], [-10.031, 7.962, -8.52], [2.043, 7.963, -8.573], [-6.042, 4.105, -8.475], [-1.982, 4.039, -8.472], [0.009, 8.03, -7.146], [-8.001, 8.016, -7.11], [-4.037, 8.014, -7.098], [-12.024, 3.999, -7.104], [-8.071, 4.043, -7.082], [-4.023, 4.013, -7.067], [0.031, 4.02, -7.052], [-0.005, 1.993, -5.691], [0.007, 6.045, -5.698], [-8.034, 6.034, -5.678], [-8.022, 10.023, -5.699], [-4.015, 1.991, -5.705], [-4.013, 6.02, -5.682], [-4.016, 10.036, -5.706], [-6.021, 10.034, -4.257], [-10.034, 6.021, -4.257], [-6.021, 2.007, -4.257], [-6.021, 6.021, -4.257], [2.007, 6.021, -4.257], [-2.007, 2.007, -4.257], [-2.007, 6.021, -4.257], [-10.034, 4.014, -2.838], [2.007, 4.014, -2.838], [-6.021, 4.014, -2.838], [-6.021, 8.028, -2.838], [2.007, 8.028, -2.838], [-2.007, 4.014, -2.838], [-2.007, 8.028, -2.838], [-4.014, 8.028, -1.419], [-8.028, 4.014, -1.419], [0.0, 8.028, -1.419], [-4.014, 4.014, -1.419], [-8.028, 8.028, -1.419], [0.0, 0.0, -1.419], [0.0, 4.014, -1.419], [-4.014, 10.034, 0.0], [-8.028, 6.021, 0.0], [-4.014, 2.007, 0.0], [-4.014, 6.021, 0.0], [-8.028, 10.034, 0.0], [0.0, 2.007, 0.0], [0.0, 6.021, 0.0], [-2.007, 6.021, 1.419], [-6.021, 2.007, 1.419], [2.007, 6.021, 1.419], [-2.007, 2.007, 1.419], [-6.021, 6.021, 1.419], [-6.021, 10.034, 1.419], [-10.034, 6.021, 1.419], [-2.007, 8.028, 2.838], [-6.021, 4.014, 2.838], [2.007, 8.028, 2.838], [-2.007, 4.014, 2.838], [-6.021, 8.028, 2.838], [-10.034, 4.014, 2.838], [2.007, 4.014, 2.838], [0.0, 4.014, 4.257], [0.0, 8.028, 4.257], [-8.028, 8.028, 4.257], [0.0, 0.0, 4.257], [-4.014, 4.014, 4.257], [-4.014, 8.028, 4.257], [-8.028, 4.014, 4.257], [0.041, 6.044, 5.693], [-3.989, 1.989, 5.722], [-8.044, 10.057, 5.687], [-0.093, 1.997, 5.677], [-3.999, 5.991, 5.707], [-3.967, 10.038, 5.644], [-8.048, 6.028, 5.674], [-5.98, 10.034, 7.004], [-10.108, 5.958, 7.014], [2.023, 6.224, 7.152], [-6.058, 5.851, 7.102], [-1.994, 10.038, 7.116], [-1.942, 5.968, 7.098], [-2.027, 1.94, 7.229], [1.939, 4.094, 8.338], [-10.121, 3.972, 8.401], [-5.832, 8.002, 8.412], [-2.12, 7.989, 8.498], [-5.913, 3.936, 8.693], [-2.078, 3.952, 8.633], [2.061, 8.086, 8.954], [-8.045, 7.246, 9.324], [-8.091, 4.653, 9.577], [-3.996, 5.958, 9.772], [0.013, 4.149, 9.868], [-0.252, 8.053, 10.057], [2.356, 5.689, 10.856], [-6.532, 8.783, 10.732], [-3.322, 9.563, 10.586], [-2.115, 2.45, 11.213], [-11.117, 4.069, 10.985], [-0.625, 6.029, 11.396], [-4.715, 1.632, 12.015], [0.891, 2.856, 11.861], [-8.399, 3.759, 12.03], [-8.181, 6.535, 12.243], [-5.176, 7.233, 12.248], [3.485, 6.857, 13.259], [-5.829, 4.009, 13.288], [0.687, 7.66, 13.707], [-2.762, 6.456, 13.633], [-5.72, 9.884, 13.816], [-9.53, 8.484, 14.708], [0.166, 1.513, 14.352], [-6.23, 6.892, 14.854], [-8.626, 5.029, 14.988], [-3.018, 3.006, 14.352], [-0.513, 4.426, 13.668], [-1.821, 9.216, 14.82], [3.35, 7.178, 15.91], [-4.571, 4.78, 16.059], [1.593, 2.636, 16.85], [-6.952, 3.128, 16.546], [-0.882, 6.921, 16.291], [-0.79, 1.207, 17.723], [-7.12, 8.957, 16.722], [-7.422, 6.102, 17.482], [-1.337, 4.072, 16.656], [-10.124, 3.641, 17.598], [-3.964, 7.985, 16.926], [-3.938, 1.581, 17.238], [1.876, 5.806, 17.996], [-4.663, 4.641, 19.181], [1.298, 2.681, 19.848], [-7.418, 2.388, 19.736], [-1.352, 6.667, 19.481], [-1.099, 0.137, 20.649], [-7.11, 8.826, 20.113], [-7.695, 5.408, 20.52], [-2.008, 3.061, 19.562], [-9.992, 3.806, 20.911], [-4.299, 7.534, 20.174], [-4.397, 1.502, 20.372], [2.134, 5.249, 21.3]]}, "structure_relaxed_in_r2scan": {"lattice_angstrom": [[4.014, 8.028, 0.0], [-12.041, 4.014, 0.0], [-2.164, 0.65, 37.541]], "species": ["Ag", "Ag", "Ag", "As", "Ag", "Ag", "Ag", "Ca", "Ca", "Ca", "Ca", "As", "Ca", "Ca", "Ca", "Ca", "Ca", "Ca", "As", "As", "As", "As", "As", "As", "As", "Al", "Al", "Al", "Al", "Al", "Al", "Al", "As", "As", "As", "As", "As", "As", "As", "Al", "Al", "Al", "Al", "Al", "Al", "Al", "As", "As", "As", "As", "As", "As", "As", "Al", "Al", "Al", "Al", "Al", "Al", "Al", "As", "As", "As", "As", "As", "As", "As", "Al", "Al", "Al", "Al", "Al", "Al", "Al", "As", "As", "As", "As", "As", "As", "As", "Al", "Al", "Al", "Al", "Al", "Al", "Al", "As", "As", "As", "As", "As", "As", "As", "Al", "Al", "Al", "Al", "Al", "Al", "Al", "As", "As", "As", "As", "As", "As", "As", "Al", "Al", "Al", "Al", "Al", "Al", "Al", "As", "As", "As", "As", "As", "As", "As", "Al", "Al", "Ca", "Al", "Al", "Ca", "Al", "Ca", "Ca", "Ca", "As", "As", "As", "As", "Ca", "As", "As", "Ca", "Ca", "Ca", "Ca", "Ca", "Ca", "Ag", "Ag", "Ag", "Ag", "Ag", "Ag", "Ag", "Ag", "Ag", "Ag", "Ag", "Ag", "Ca", "Ca", "Ca", "Ca", "Ca", "Ca", "Ca", "Ca", "Ca", "Ca", "Ca", "Ca", "Ag", "Ag", "Ag", "Ag", "Ag", "Ag"], "cartesian_positions_angstrom": [[-7.005, 6.128, -14.989], [-3.533, 3.108, -15.758], [-2.923, 8.94, -15.236], [-9.775, 5.572, -15.04], [-1.162, 4.679, -15.733], [-10.519, 8.052, -15.951], [2.635, 6.651, -15.294], [-0.17, 7.361, -15.013], [-0.646, 1.845, -14.818], [-3.826, 6.019, -14.877], [-6.115, 3.903, -12.845], [-3.886, 1.869, -13.494], [-6.032, 8.063, -12.7], [2.149, 3.971, -12.951], [-10.048, 4.018, -12.625], [-2.031, 4.029, -12.469], [-2.014, 8.147, -12.205], [2.0, 7.978, -12.201], [-4.053, 5.999, -11.599], [-8.002, 6.01, -11.543], [-4.066, 10.075, -11.457], [0.001, 2.038, -11.557], [-0.001, 5.992, -11.493], [-8.005, 9.975, -11.477], [-4.017, 2.143, -11.027], [-6.057, 6.01, -10.018], [-9.976, 6.035, -10.013], [-2.015, 5.99, -9.944], [-6.06, 10.024, -9.924], [2.033, 5.898, -9.947], [-6.212, 2.11, -9.808], [-1.839, 2.032, -9.82], [-6.011, 7.998, -8.544], [-10.046, 4.034, -8.552], [-2.05, 8.022, -8.545], [-10.035, 7.97, -8.501], [2.046, 7.965, -8.549], [-6.042, 4.1, -8.458], [-1.984, 4.044, -8.459], [0.004, 8.03, -7.154], [-8.006, 8.015, -7.11], [-4.036, 8.013, -7.096], [-12.025, 3.998, -7.102], [-8.067, 4.04, -7.084], [-4.021, 4.01, -7.072], [0.025, 4.026, -7.056], [-0.003, 1.996, -5.679], [0.006, 6.05, -5.683], [-8.034, 6.032, -5.665], [-8.022, 10.022, -5.684], [-4.014, 1.987, -5.694], [-4.013, 6.019, -5.668], [-4.017, 10.036, -5.69], [-6.021, 10.034, -4.257], [-10.034, 6.021, -4.257], [-6.021, 2.007, -4.257], [-6.021, 6.021, -4.257], [2.007, 6.021, -4.257], [-2.007, 2.007, -4.257], [-2.007, 6.021, -4.257], [-10.034, 4.014, -2.838], [2.007, 4.014, -2.838], [-6.021, 4.014, -2.838], [-6.021, 8.028, -2.838], [2.007, 8.028, -2.838], [-2.007, 4.014, -2.838], [-2.007, 8.028, -2.838], [-4.014, 8.028, -1.419], [-8.028, 4.014, -1.419], [0.0, 8.028, -1.419], [-4.014, 4.014, -1.419], [-8.028, 8.028, -1.419], [0.0, 0.0, -1.419], [0.0, 4.014, -1.419], [-4.014, 10.034, 0.0], [-8.028, 6.021, 0.0], [-4.014, 2.007, 0.0], [-4.014, 6.021, 0.0], [-8.028, 10.034, 0.0], [0.0, 2.007, 0.0], [0.0, 6.021, 0.0], [-2.007, 6.021, 1.419], [-6.021, 2.007, 1.419], [2.007, 6.021, 1.419], [-2.007, 2.007, 1.419], [-6.021, 6.021, 1.419], [-6.021, 10.034, 1.419], [-10.034, 6.021, 1.419], [-2.007, 8.028, 2.838], [-6.021, 4.014, 2.838], [2.007, 8.028, 2.838], [-2.007, 4.014, 2.838], [-6.021, 8.028, 2.838], [-10.034, 4.014, 2.838], [2.007, 4.014, 2.838], [0.0, 4.014, 4.257], [0.0, 8.028, 4.257], [-8.028, 8.028, 4.257], [0.0, 0.0, 4.257], [-4.014, 4.014, 4.257], [-4.014, 8.028, 4.257], [-8.028, 4.014, 4.257], [0.042, 6.042, 5.68], [-3.997, 1.991, 5.703], [-8.039, 10.056, 5.674], [-0.095, 1.998, 5.663], [-4.017, 5.994, 5.695], [-3.975, 10.035, 5.633], [-8.046, 6.027, 5.64], [-5.983, 10.034, 7.027], [-10.102, 5.973, 7.002], [2.027, 6.219, 7.156], [-6.085, 5.879, 7.114], [-2.003, 10.042, 7.113], [-1.949, 5.975, 7.092], [-2.036, 1.943, 7.228], [1.946, 4.086, 8.318], [-10.113, 3.997, 8.366], [-5.851, 8.005, 8.418], [-2.126, 7.998, 8.477], [-5.906, 3.943, 8.652], [-2.076, 3.957, 8.615], [2.032, 8.084, 8.922], [-8.038, 7.252, 9.367], [-8.082, 4.646, 9.581], [-4.008, 5.966, 9.774], [0.024, 4.141, 9.854], [-0.271, 8.051, 10.06], [2.382, 5.664, 10.852], [-6.526, 8.811, 10.76], [-3.359, 9.542, 10.615], [-2.109, 2.434, 11.201], [-11.059, 4.009, 10.98], [-0.604, 6.013, 11.367], [-4.694, 1.619, 11.997], [0.889, 2.828, 11.819], [-8.335, 3.796, 12.033], [-8.164, 6.542, 12.27], [-5.164, 7.192, 12.258], [3.482, 6.841, 13.252], [-5.793, 4.013, 13.286], [0.691, 7.638, 13.687], [-2.753, 6.425, 13.629], [-5.702, 9.891, 13.752], [-9.53, 8.483, 14.723], [0.204, 1.483, 14.323], [-6.215, 6.891, 14.863], [-8.631, 5.088, 15.024], [-3.008, 3.013, 14.367], [-0.516, 4.371, 13.641], [-1.799, 9.21, 14.805], [3.304, 7.198, 15.925], [-4.555, 4.768, 16.058], [1.572, 2.634, 16.848], [-6.946, 3.153, 16.502], [-0.887, 6.932, 16.302], [-0.783, 1.211, 17.76], [-7.103, 8.974, 16.657], [-7.438, 6.142, 17.497], [-1.334, 4.075, 16.644], [-10.137, 3.632, 17.585], [-3.953, 7.986, 16.894], [-3.94, 1.56, 17.237], [1.833, 5.839, 18.009], [-4.641, 4.652, 19.154], [1.282, 2.697, 19.874], [-7.427, 2.389, 19.696], [-1.372, 6.672, 19.477], [-1.067, 0.158, 20.723], [-7.159, 8.869, 20.079], [-7.69, 5.423, 20.503], [-2.007, 3.065, 19.574], [-9.966, 3.809, 20.897], [-4.344, 7.534, 20.145], [-4.38, 1.512, 20.363], [2.124, 5.269, 21.379]]}}, {"contact_face": "(021)", "contact_strains_percent": [6.7, 0.8], "area_angstrom2": 96.7, "formula": "Ag21Al48As56Ca24", "electron_barrier_eV": 0.7, "hole_barrier_eV": 1.29, "interface_energy_J_per_m2": -0.81, "k_mesh": [4, 2, 1], "largest_force_eV_per_angstrom": 0.087, "relaxation_settled": true, "thickest_mixed_layer_angstrom": 2.9, "contact_atoms": 45, "contact_atoms_over_3.6_angstrom_from_the_semiconductors": 20, "structure_from_the_learned_potential": {"lattice_angstrom": [[-8.028, 0.0, 0.0], [-4.014, -12.041, 0.0], [1.894, 4.856, 36.885]], "species": ["Ag", "Ag", "Ag", "As", "Ag", "Ag", "Ag", "Ag", "Ca", "Ca", "Ca", "Ca", "Ca", "Ca", "As", "As", "As", "As", "As", "As", "Al", "Al", "Al", "Al", "Al", "Al", "As", "As", "As", "As", "As", "As", "Al", "Al", "Al", "Al", "Al", "Al", "As", "As", "As", "As", "As", "As", "Al", "Al", "Al", "Al", "Al", "Al", "As", "As", "As", "As", "As", "As", "Al", "Al", "Al", "Al", "Al", "Al", "As", "As", "As", "As", "As", "As", "Al", "Al", "Al", "Al", "Al", "Al", "As", "As", "As", "As", "As", "As", "Al", "Al", "Al", "Al", "Al", "Al", "As", "As", "As", "As", "As", "As", "Al", "Al", "Al", "Al", "Al", "Al", "As", "As", "As", "As", "As", "As", "Al", "Al", "Al", "Al", "Al", "Al", "As", "As", "As", "As", "As", "As", "Ca", "Ca", "Ca", "Ca", "Ca", "Ca", "Ag", "Ag", "Ag", "Ag", "Ag", "As", "Ag", "Ag", "Ag", "Ca", "Ca", "Ca", "Ca", "Ca", "Ca", "Ag", "Ag", "Ag", "Ag", "Ag", "Ag", "Ca", "Ca", "Ca", "Ca", "Ca", "Ca"], "cartesian_positions_angstrom": [[-10.484, -10.292, -15.295], [-5.526, -2.177, -15.148], [-3.557, -6.296, -15.031], [-7.275, -7.662, -15.03], [-8.807, -5.551, -14.533], [-2.864, -1.291, -14.837], [-7.802, -10.278, -14.344], [-8.272, -2.743, -14.427], [-9.9, -8.044, -12.75], [-5.945, -0.058, -12.662], [-5.912, -12.036, -12.408], [-6.076, -4.03, -12.502], [-5.994, -8.016, -12.483], [-2.164, -3.982, -12.422], [-3.936, -10.024, -11.577], [-7.978, -10.04, -11.485], [-8.025, -2.021, -11.479], [-4.032, -1.98, -11.47], [-4.042, -6.043, -11.525], [-8.081, -6.023, -11.468], [-10.027, -10.033, -9.983], [-5.938, -10.018, -9.946], [-6.023, -1.986, -9.924], [-2.017, -2.015, -9.9], [-6.04, -6.016, -9.937], [-10.067, -6.063, -9.944], [-10.031, -12.019, -8.531], [-2.027, -4.041, -8.529], [-6.0, -12.027, -8.53], [-6.028, -4.007, -8.529], [-6.014, -8.024, -8.527], [-10.035, -8.053, -8.528], [-8.024, -12.033, -7.103], [-8.04, -4.018, -7.102], [-8.03, -8.033, -7.098], [-12.026, -12.038, -7.089], [-4.024, -4.012, -7.093], [-4.007, -8.029, -7.092], [-8.028, -6.023, -5.69], [-8.029, -2.01, -5.688], [-4.015, -6.02, -5.685], [-4.013, -2.001, -5.689], [-8.026, -10.035, -5.684], [-4.016, -10.034, -5.68], [-6.021, -10.034, -4.257], [-6.021, -6.021, -4.257], [-10.034, -10.034, -4.257], [-2.007, -6.021, -4.257], [-2.007, -2.007, -4.257], [-6.021, -2.007, -4.257], [-6.021, -8.028, -2.838], [-6.021, -4.014, -2.838], [-10.034, -8.028, -2.838], [-2.007, -4.014, -2.838], [-2.007, 0.0, -2.838], [-6.021, 0.0, -2.838], [-4.014, -12.041, -1.419], [-4.014, -8.028, -1.419], [-8.028, -12.041, -1.419], [-8.028, -8.028, -1.419], [-8.028, -4.014, -1.419], [-4.014, -4.014, -1.419], [-4.014, -10.034, 0.0], [-4.014, -6.021, 0.0], [-8.028, -10.034, 0.0], [-8.028, -6.021, 0.0], [-8.028, -2.007, 0.0], [-4.014, -2.007, 0.0], [-6.021, -2.007, 1.419], [-10.034, -10.034, 1.419], [-2.007, -2.007, 1.419], [-6.021, -10.034, 1.419], [-6.021, -6.021, 1.419], [-2.007, -6.021, 1.419], [-10.034, -12.041, 2.838], [-10.034, -8.028, 2.838], [-6.021, -12.041, 2.838], [-6.021, -8.028, 2.838], [-6.021, -4.014, 2.838], [-2.007, -4.014, 2.838], [-4.014, -4.014, 4.257], [-8.028, -12.041, 4.257], [-8.028, -4.014, 4.257], [-4.014, -12.041, 4.257], [-4.014, -8.028, 4.257], [-8.028, -8.028, 4.257], [-4.002, -2.006, 5.687], [-8.007, -10.036, 5.689], [-8.041, -2.007, 5.688], [-4.031, -10.034, 5.69], [-4.019, -6.022, 5.687], [-8.024, -6.023, 5.688], [-6.021, -2.038, 7.067], [-10.032, -10.016, 7.054], [-6.021, -6.041, 7.105], [-2.008, -6.002, 7.086], [-2.009, -1.99, 7.125], [-6.019, -10.037, 7.142], [-6.018, -0.001, 8.446], [-6.038, -4.029, 8.521], [-10.029, -8.022, 8.494], [-2.019, -4.004, 8.538], [-6.011, -8.029, 8.58], [-1.991, 0.002, 8.608], [-4.096, -0.019, 9.919], [-4.04, -4.027, 9.931], [-11.934, -12.034, 9.947], [-3.956, -8.031, 9.952], [-8.065, -7.998, 9.944], [-8.035, -4.017, 9.943], [-8.068, -10.02, 11.488], [-4.089, -2.004, 11.486], [-7.984, -2.027, 11.506], [-8.063, -6.0, 11.5], [-3.919, -10.044, 11.523], [-3.987, -6.028, 11.516], [-6.018, -12.026, 12.179], [-2.09, -3.934, 12.503], [-5.972, -8.034, 12.416], [-9.996, -8.039, 12.699], [-6.021, -4.123, 12.592], [-5.994, -0.055, 12.811], [-7.737, -9.93, 14.343], [-7.948, -2.655, 14.479], [-2.497, -1.419, 14.727], [-8.526, -5.574, 14.442], [-5.02, -11.044, 14.844], [-6.614, -7.333, 15.1], [-10.375, -10.295, 15.406], [-3.365, -6.28, 15.083], [-5.163, -2.216, 15.211], [-7.72, -11.708, 16.792], [-8.987, -7.809, 16.683], [-2.225, -3.759, 16.558], [-4.856, -8.776, 16.847], [-6.287, -4.816, 16.579], [-7.584, -0.799, 16.866], [-10.226, -10.33, 18.296], [-3.59, -6.156, 18.015], [-4.796, -2.317, 18.069], [-7.498, -9.555, 18.968], [-8.906, -5.444, 18.776], [-2.112, -1.472, 18.914], [-4.699, -10.975, 20.297], [-6.297, -6.839, 19.89], [-7.529, -2.924, 20.001], [-10.265, -7.875, 20.329], [-3.29, -4.03, 20.388], [-8.61, -12.212, 20.48]]}, "structure_relaxed_in_r2scan": {"lattice_angstrom": [[-8.028, 0.0, 0.0], [-4.014, -12.041, 0.0], [1.891, 4.868, 36.892]], "species": ["Ag", "Ag", "Ag", "As", "Ag", "Ag", "Ag", "Ag", "Ca", "Ca", "Ca", "Ca", "Ca", "Ca", "As", "As", "As", "As", "As", "As", "Al", "Al", "Al", "Al", "Al", "Al", "As", "As", "As", "As", "As", "As", "Al", "Al", "Al", "Al", "Al", "Al", "As", "As", "As", "As", "As", "As", "Al", "Al", "Al", "Al", "Al", "Al", "As", "As", "As", "As", "As", "As", "Al", "Al", "Al", "Al", "Al", "Al", "As", "As", "As", "As", "As", "As", "Al", "Al", "Al", "Al", "Al", "Al", "As", "As", "As", "As", "As", "As", "Al", "Al", "Al", "Al", "Al", "Al", "As", "As", "As", "As", "As", "As", "Al", "Al", "Al", "Al", "Al", "Al", "As", "As", "As", "As", "As", "As", "Al", "Al", "Al", "Al", "Al", "Al", "As", "As", "As", "As", "As", "As", "Ca", "Ca", "Ca", "Ca", "Ca", "Ca", "Ag", "Ag", "Ag", "Ag", "Ag", "As", "Ag", "Ag", "Ag", "Ca", "Ca", "Ca", "Ca", "Ca", "Ca", "Ag", "Ag", "Ag", "Ag", "Ag", "Ag", "Ca", "Ca", "Ca", "Ca", "Ca", "Ca"], "cartesian_positions_angstrom": [[-10.49, -10.323, -15.318], [-5.517, -2.203, -15.173], [-3.524, -6.292, -15.107], [-7.217, -7.644, -14.99], [-8.816, -5.553, -14.564], [-2.871, -1.286, -14.868], [-7.818, -10.261, -14.393], [-8.284, -2.75, -14.479], [-9.853, -8.043, -12.814], [-5.924, -0.066, -12.711], [-5.912, -12.032, -12.461], [-6.108, -4.041, -12.571], [-6.0, -8.01, -12.456], [-2.199, -3.977, -12.494], [-3.942, -10.024, -11.525], [-7.975, -10.045, -11.454], [-8.027, -2.017, -11.456], [-4.035, -1.986, -11.433], [-4.052, -6.032, -11.475], [-8.079, -6.018, -11.428], [-10.018, -10.03, -9.985], [-5.944, -10.027, -9.937], [-6.029, -1.989, -9.926], [-2.015, -2.019, -9.907], [-6.044, -6.0, -9.919], [-10.071, -6.054, -9.946], [-10.031, -12.019, -8.525], [-2.026, -4.037, -8.516], [-6.003, -12.035, -8.518], [-6.031, -3.998, -8.506], [-6.013, -8.024, -8.517], [-10.038, -8.047, -8.521], [-8.026, -12.033, -7.112], [-8.042, -4.017, -7.104], [-8.032, -8.033, -7.11], [-12.026, -12.039, -7.099], [-4.023, -4.01, -7.096], [-4.007, -8.029, -7.099], [-8.028, -6.025, -5.68], [-8.029, -2.008, -5.678], [-4.014, -6.02, -5.675], [-4.013, -1.999, -5.679], [-8.026, -10.034, -5.678], [-4.015, -10.034, -5.673], [-6.021, -10.034, -4.257], [-6.021, -6.021, -4.257], [-10.034, -10.034, -4.257], [-2.007, -6.021, -4.257], [-2.007, -2.007, -4.257], [-6.021, -2.007, -4.257], [-6.021, -8.028, -2.838], [-6.021, -4.014, -2.838], [-10.034, -8.028, -2.838], [-2.007, -4.014, -2.838], [-2.007, 0.0, -2.838], [-6.021, 0.0, -2.838], [-4.014, -12.041, -1.419], [-4.014, -8.028, -1.419], [-8.028, -12.041, -1.419], [-8.028, -8.028, -1.419], [-8.028, -4.014, -1.419], [-4.014, -4.014, -1.419], [-4.014, -10.034, 0.0], [-4.014, -6.021, 0.0], [-8.028, -10.034, 0.0], [-8.028, -6.021, 0.0], [-8.028, -2.007, 0.0], [-4.014, -2.007, 0.0], [-6.021, -2.007, 1.419], [-10.034, -10.034, 1.419], [-2.007, -2.007, 1.419], [-6.021, -10.034, 1.419], [-6.021, -6.021, 1.419], [-2.007, -6.021, 1.419], [-10.034, -12.041, 2.838], [-10.034, -8.028, 2.838], [-6.021, -12.041, 2.838], [-6.021, -8.028, 2.838], [-6.021, -4.014, 2.838], [-2.007, -4.014, 2.838], [-4.014, -4.014, 4.257], [-8.028, -12.041, 4.257], [-8.028, -4.014, 4.257], [-4.014, -12.041, 4.257], [-4.014, -8.028, 4.257], [-8.028, -8.028, 4.257], [-4.001, -2.006, 5.678], [-8.003, -10.035, 5.678], [-8.043, -2.006, 5.678], [-4.033, -10.034, 5.677], [-4.019, -6.021, 5.676], [-8.022, -6.022, 5.676], [-6.022, -2.035, 7.074], [-10.032, -10.018, 7.055], [-6.02, -6.042, 7.113], [-2.007, -5.999, 7.09], [-2.009, -1.988, 7.135], [-6.018, -10.04, 7.151], [-6.019, 0.002, 8.435], [-6.04, -4.028, 8.505], [-10.023, -8.022, 8.47], [-2.016, -4.006, 8.523], [-6.008, -8.03, 8.565], [-1.996, 0.002, 8.596], [-4.104, -0.013, 9.923], [-4.041, -4.021, 9.922], [-11.934, -12.04, 9.943], [-3.944, -8.037, 9.94], [-8.068, -8.006, 9.937], [-8.034, -4.021, 9.946], [-8.077, -10.021, 11.464], [-4.093, -2.01, 11.439], [-7.983, -2.026, 11.47], [-8.063, -6.012, 11.463], [-3.923, -10.042, 11.477], [-3.979, -6.026, 11.464], [-6.025, -12.03, 12.211], [-2.098, -3.916, 12.543], [-5.97, -8.031, 12.407], [-9.981, -8.039, 12.76], [-6.026, -4.149, 12.632], [-5.997, -0.067, 12.866], [-7.713, -9.896, 14.39], [-7.933, -2.679, 14.506], [-2.448, -1.399, 14.794], [-8.544, -5.536, 14.495], [-4.995, -11.044, 14.848], [-6.641, -7.336, 15.082], [-10.375, -10.283, 15.421], [-3.382, -6.281, 15.129], [-5.136, -2.206, 15.226], [-7.722, -11.714, 16.808], [-9.0, -7.79, 16.726], [-2.229, -3.766, 16.569], [-4.876, -8.783, 16.843], [-6.281, -4.799, 16.578], [-7.577, -0.805, 16.861], [-10.227, -10.322, 18.26], [-3.589, -6.163, 18.01], [-4.769, -2.36, 18.035], [-7.528, -9.565, 18.989], [-8.923, -5.427, 18.799], [-2.111, -1.491, 18.919], [-4.697, -10.955, 20.28], [-6.313, -6.86, 19.883], [-7.484, -2.943, 20.022], [-10.266, -7.88, 20.314], [-3.301, -4.039, 20.37], [-8.614, -12.212, 20.455]]}}, {"contact_face": "(001)", "contact_strains_percent": [6.6, -2.3], "area_angstrom2": 96.7, "formula": "Ag20Al48As55Ca24", "electron_barrier_eV": 0.32, "hole_barrier_eV": 1.67, "interface_energy_J_per_m2": -0.56, "k_mesh": [4, 2, 1], "largest_force_eV_per_angstrom": 0.071, "relaxation_settled": true, "thickest_mixed_layer_angstrom": 6.5, "contact_atoms": 44, "contact_atoms_over_3.6_angstrom_from_the_semiconductors": 15, "structure_from_the_learned_potential": {"lattice_angstrom": [[8.028, 0.0, 0.0], [0.0, 12.041, 0.0], [-2.025, -6.199, 36.38]], "species": ["As", "Ag", "Ag", "Ca", "Ag", "Ca", "Ca", "Ca", "As", "As", "Ca", "Ca", "Ca", "Ca", "Ag", "Ag", "As", "As", "As", "As", "Al", "Al", "Al", "Al", "Ag", "Al", "Al", "As", "As", "As", "As", "As", "As", "Al", "Al", "Al", "Al", "Al", "Al", "As", "As", "As", "As", "As", "As", "Al", "Al", "Al", "Al", "Al", "Al", "As", "As", "As", "As", "As", "As", "Al", "Al", "Al", "Al", "Al", "Al", "As", "As", "As", "As", "As", "As", "Al", "Al", "Al", "Al", "Al", "Al", "As", "As", "As", "As", "As", "As", "Al", "Al", "Al", "Al", "Al", "Al", "As", "As", "As", "As", "As", "As", "Al", "Al", "Al", "Al", "Al", "Al", "As", "As", "As", "As", "As", "As", "Al", "Al", "Al", "Al", "Al", "Al", "As", "As", "As", "As", "As", "As", "Ca", "Ca", "Ca", "Ca", "Ca", "Ca", "Ag", "Ag", "Ca", "Ca", "Ag", "Ag", "Ag", "Ag", "Ca", "Ca", "Ca", "Ca", "Ag", "Ag", "Ag", "Ag", "Ca", "Ca", "Ca", "Ca", "Ag", "Ag", "Ag", "Ag"], "cartesian_positions_angstrom": [[6.068, 8.34, -17.03], [6.042, 4.584, -15.169], [3.865, 11.065, -14.716], [4.049, 2.278, -14.88], [0.192, 11.052, -14.713], [0.014, 2.295, -14.872], [6.13, 8.032, -14.129], [2.092, 8.079, -13.826], [0.127, 5.778, -14.111], [4.031, 5.841, -14.03], [6.044, 11.889, -12.505], [2.025, 11.942, -12.381], [2.062, 4.465, -12.412], [6.06, 4.413, -12.251], [4.481, 7.054, -11.649], [7.901, 6.858, -11.7], [4.031, 9.693, -11.659], [0.024, 9.646, -11.673], [0.018, 2.109, -11.67], [4.028, 2.131, -11.629], [6.045, 9.775, -10.102], [2.015, 9.776, -10.083], [1.987, 2.028, -10.029], [6.059, 2.0, -10.037], [3.901, 5.117, -9.881], [1.501, 6.167, -9.856], [6.329, 6.234, -9.812], [6.036, 11.938, -8.748], [2.014, 11.944, -8.752], [6.065, 3.996, -8.564], [1.928, 3.969, -8.515], [1.992, 8.041, -8.391], [6.039, 8.103, -8.337], [4.02, 12.002, -7.246], [0.01, 12.025, -7.248], [4.012, 3.977, -7.09], [7.994, 4.013, -7.018], [4.003, 8.032, -7.002], [0.014, 8.12, -6.972], [4.016, 1.94, -5.742], [4.015, 5.983, -5.681], [4.008, 10.079, -5.693], [8.025, 1.954, -5.728], [8.026, 6.041, -5.669], [8.033, 10.138, -5.661], [6.021, 10.034, -4.257], [6.021, 2.007, -4.257], [6.021, 6.021, -4.257], [2.007, 10.034, -4.257], [2.007, 2.007, -4.257], [2.007, 6.021, -4.257], [6.021, 0.0, -2.838], [6.021, 4.014, -2.838], [6.021, 8.028, -2.838], [2.007, 12.041, -2.838], [2.007, 4.014, -2.838], [2.007, 8.028, -2.838], [0.0, 8.028, -1.419], [0.0, 0.0, -1.419], [0.0, 4.014, -1.419], [4.014, 8.028, -1.419], [4.014, 0.0, -1.419], [4.014, 4.014, -1.419], [0.0, 10.034, 0.0], [0.0, 2.007, 0.0], [0.0, 6.021, 0.0], [4.014, 10.034, 0.0], [4.014, 2.007, 0.0], [4.014, 6.021, 0.0], [2.007, 6.021, 1.419], [2.007, 10.034, 1.419], [2.007, 2.007, 1.419], [6.021, 6.021, 1.419], [6.021, 10.034, 1.419], [6.021, 2.007, 1.419], [2.007, 8.028, 2.838], [2.007, 0.0, 2.838], [2.007, 4.014, 2.838], [6.021, 8.028, 2.838], [6.021, 0.0, 2.838], [6.021, 4.014, 2.838], [4.014, 4.014, 4.257], [4.014, 8.028, 4.257], [4.014, 0.0, 4.257], [8.028, 4.014, 4.257], [8.028, 8.028, 4.257], [8.028, 0.0, 4.257], [4.013, 6.028, 5.694], [4.013, 10.024, 5.694], [4.013, 2.01, 5.692], [8.027, 6.028, 5.696], [8.028, 10.024, 5.694], [8.028, 2.009, 5.693], [2.007, 1.986, 7.093], [6.02, 1.987, 7.092], [6.019, 6.056, 7.095], [2.007, 6.056, 7.096], [2.006, 10.016, 7.099], [6.02, 10.016, 7.096], [2.009, 4.034, 8.506], [6.02, 4.034, 8.504], [2.009, 12.019, 8.518], [6.02, 12.019, 8.514], [6.021, 8.026, 8.583], [2.005, 8.026, 8.586], [0.0, 4.035, 9.884], [4.016, 4.022, 9.888], [-0.001, 12.027, 9.908], [4.018, 12.034, 9.914], [-0.002, 8.039, 10.005], [4.015, 8.045, 10.001], [-0.002, 1.988, 11.405], [4.013, 1.98, 11.426], [8.022, 6.025, 11.617], [4.011, 6.024, 11.615], [4.014, 10.081, 11.536], [8.024, 10.079, 11.538], [2.009, 3.936, 12.229], [6.016, 3.933, 12.234], [2.009, 8.136, 12.595], [6.019, 8.14, 12.602], [2.002, 0.06, 12.571], [6.027, 0.058, 12.591], [0.014, 9.731, 14.613], [4.001, 9.727, 14.559], [-0.002, 5.6, 14.898], [4.014, 5.658, 14.972], [6.517, 2.571, 14.81], [1.519, 2.594, 14.812], [1.939, -0.222, 15.601], [6.076, -0.261, 15.642], [8.031, 1.911, 17.162], [4.015, 1.995, 16.472], [2.0, 8.369, 16.827], [6.023, 8.414, 16.811], [8.059, 10.774, 17.277], [3.975, 10.737, 17.177], [1.906, 4.552, 16.992], [6.123, 4.527, 16.989], [8.024, 5.709, 19.243], [4.024, 5.22, 19.298], [2.024, 11.789, 19.432], [5.982, 11.755, 19.364], [8.031, 8.886, 19.276], [4.019, 8.683, 19.138], [1.445, 2.934, 19.646], [6.644, 2.904, 19.68]]}, "structure_relaxed_in_r2scan": {"lattice_angstrom": [[8.028, 0.0, 0.0], [0.0, 12.041, 0.0], [-2.03, -6.431, 36.455]], "species": ["As", "Ag", "Ag", "Ca", "Ag", "Ca", "Ca", "Ca", "As", "As", "Ca", "Ca", "Ca", "Ca", "Ag", "Ag", "As", "As", "As", "As", "Al", "Al", "Al", "Al", "Ag", "Al", "Al", "As", "As", "As", "As", "As", "As", "Al", "Al", "Al", "Al", "Al", "Al", "As", "As", "As", "As", "As", "As", "Al", "Al", "Al", "Al", "Al", "Al", "As", "As", "As", "As", "As", "As", "Al", "Al", "Al", "Al", "Al", "Al", "As", "As", "As", "As", "As", "As", "Al", "Al", "Al", "Al", "Al", "Al", "As", "As", "As", "As", "As", "As", "Al", "Al", "Al", "Al", "Al", "Al", "As", "As", "As", "As", "As", "As", "Al", "Al", "Al", "Al", "Al", "Al", "As", "As", "As", "As", "As", "As", "Al", "Al", "Al", "Al", "Al", "Al", "As", "As", "As", "As", "As", "As", "Ca", "Ca", "Ca", "Ca", "Ca", "Ca", "Ag", "Ag", "Ca", "Ca", "Ag", "Ag", "Ag", "Ag", "Ca", "Ca", "Ca", "Ca", "Ag", "Ag", "Ag", "Ag", "Ca", "Ca", "Ca", "Ca", "Ag", "Ag", "Ag", "Ag"], "cartesian_positions_angstrom": [[6.047, 8.497, -16.675], [6.049, 4.619, -15.283], [3.556, 11.244, -14.803], [4.011, 2.417, -14.902], [0.522, 11.219, -14.817], [0.049, 2.38, -14.932], [6.041, 7.892, -13.838], [2.035, 8.051, -13.964], [0.112, 5.771, -14.123], [3.959, 5.744, -14.088], [6.06, 11.914, -12.637], [2.022, 11.982, -12.306], [1.997, 4.396, -12.474], [6.101, 4.399, -12.37], [4.0, 6.938, -11.589], [8.057, 6.775, -11.617], [4.034, 9.655, -11.616], [-0.001, 9.641, -11.647], [-0.004, 2.093, -11.619], [4.036, 2.152, -11.534], [6.043, 9.819, -10.084], [2.0, 9.762, -10.088], [1.952, 2.065, -9.964], [6.083, 2.023, -9.98], [4.016, 4.687, -10.13], [1.833, 6.209, -9.942], [6.203, 6.253, -9.947], [6.031, 11.958, -8.698], [2.006, 11.953, -8.726], [6.101, 4.032, -8.527], [1.938, 4.038, -8.497], [2.011, 8.049, -8.375], [6.026, 8.081, -8.375], [4.015, 12.014, -7.234], [0.006, 12.014, -7.23], [4.028, 3.986, -7.109], [8.02, 4.003, -7.012], [4.021, 8.049, -7.014], [0.002, 8.081, -7.014], [4.014, 1.959, -5.722], [4.016, 5.994, -5.674], [4.012, 10.085, -5.672], [8.029, 1.947, -5.699], [8.028, 6.034, -5.652], [8.031, 10.099, -5.66], [6.021, 10.034, -4.257], [6.021, 2.007, -4.257], [6.021, 6.021, -4.257], [2.007, 10.034, -4.257], [2.007, 2.007, -4.257], [2.007, 6.021, -4.257], [6.021, 0.0, -2.838], [6.021, 4.014, -2.838], [6.021, 8.028, -2.838], [2.007, 12.041, -2.838], [2.007, 4.014, -2.838], [2.007, 8.028, -2.838], [0.0, 8.028, -1.419], [0.0, 0.0, -1.419], [0.0, 4.014, -1.419], [4.014, 8.028, -1.419], [4.014, 0.0, -1.419], [4.014, 4.014, -1.419], [0.0, 10.034, 0.0], [0.0, 2.007, 0.0], [0.0, 6.021, 0.0], [4.014, 10.034, 0.0], [4.014, 2.007, 0.0], [4.014, 6.021, 0.0], [2.007, 6.021, 1.419], [2.007, 10.034, 1.419], [2.007, 2.007, 1.419], [6.021, 6.021, 1.419], [6.021, 10.034, 1.419], [6.021, 2.007, 1.419], [2.007, 8.028, 2.838], [2.007, 0.0, 2.838], [2.007, 4.014, 2.838], [6.021, 8.028, 2.838], [6.021, 0.0, 2.838], [6.021, 4.014, 2.838], [4.014, 4.014, 4.257], [4.014, 8.028, 4.257], [4.014, 0.0, 4.257], [8.028, 4.014, 4.257], [8.028, 8.028, 4.257], [8.028, 0.0, 4.257], [4.014, 6.029, 5.681], [4.013, 10.024, 5.676], [4.014, 2.01, 5.677], [8.028, 6.029, 5.68], [8.028, 10.026, 5.676], [8.028, 2.009, 5.676], [2.006, 1.987, 7.096], [6.022, 1.987, 7.095], [6.022, 6.064, 7.1], [2.006, 6.064, 7.101], [2.007, 10.016, 7.099], [6.021, 10.016, 7.099], [2.007, 4.035, 8.481], [6.021, 4.035, 8.481], [2.008, 12.018, 8.493], [6.02, 12.018, 8.492], [6.025, 8.036, 8.57], [2.003, 8.036, 8.57], [0.0, 4.026, 9.87], [4.014, 4.037, 9.869], [-0.001, 12.023, 9.901], [4.015, 12.021, 9.907], [-0.0, 8.054, 10.014], [4.014, 8.053, 9.999], [-0.0, 1.982, 11.352], [4.015, 1.986, 11.364], [8.028, 6.031, 11.555], [4.014, 6.023, 11.533], [4.014, 10.086, 11.509], [8.027, 10.086, 11.524], [2.01, 3.936, 12.254], [6.018, 3.936, 12.255], [2.022, 8.142, 12.696], [6.006, 8.143, 12.698], [2.0, 0.111, 12.666], [6.028, 0.11, 12.673], [0.006, 9.886, 14.621], [4.013, 9.892, 14.631], [0.001, 5.495, 15.02], [4.019, 5.452, 15.163], [6.19, 2.746, 14.928], [1.849, 2.751, 14.93], [2.028, -0.2, 15.708], [6.006, -0.211, 15.722], [8.036, 1.904, 17.035], [4.02, 1.98, 16.89], [1.994, 8.437, 16.79], [6.038, 8.447, 16.795], [8.04, 10.815, 17.295], [4.005, 10.707, 17.326], [1.913, 4.494, 17.147], [6.124, 4.488, 17.148], [8.035, 5.764, 19.167], [4.018, 5.082, 19.448], [2.026, 11.757, 19.483], [5.998, 11.751, 19.458], [8.034, 8.898, 19.272], [4.012, 8.463, 19.131], [1.41, 2.874, 19.635], [6.629, 2.86, 19.622]]}}], "notes_on_the_results": {"notes": ["in cells 1, 2 and 3 the two interfaces together are rich in the semiconductor's anions, as the search could choose among a face's endings and add atoms; a real contact with fewer to draw on could have another barrier", "in all of its cells the two crystals have mixed, so the interface isn't abrupt: the barrier there is that of the mixed layer found, and not of the contact's own crystal and face, and the interface energy includes the heat of that reaction, as far as this thin cell and short search let it go", "the search could add or remove atoms at the chemical potentials given, as if from a reservoir, and the interface energy includes what that gained; had the two crystals been their only source, with pure elements left over, the same cells would give −0.19 J/m², or less if those elements reacted in turn", "in cell 1 the thin contact has sheared, changed its structure or lost its order, as most atoms in its middle have left its crystal's sites, and the interface energy includes what that gained"]}, "run_times": ["structure search with the learned potential PET-MAD, 3 runs (147 to 176 atoms): 540 to 1,014 s each on 16 vCPUs (AMD EPYC).", "r²SCAN relaxation in our DFT code, 3 runs (147 to 176 atoms): 217 to 422 s each on 16 vCPUs (AMD EPYC).", "r²SCAN single point in our DFT code (176 atoms): 179 s on 60 vCPUs (AMD EPYC).", "r²SCAN single point in our DFT code, 2 runs (147 to 149 atoms): 150 to 180 s each on 16 vCPUs (AMD EPYC, Intel Xeon)."]}